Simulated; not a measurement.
{"material": "amorphous Hf₀.₈P₀.₂O₂.₁ on monolayer WSe₂", "family": "amorphous insulators on monolayer channels", "design": {"channel": "WSe2", "host": "Hf", "guest": "P", "share": 0.2, "nitrogen": 0}, "what": "one cell of amorphous Hf₀.₈P₀.₂O₂.₁", "formula": "Hf24O63P6", "method": "Quenched from the melt with the learned potential PET-MAD, which also gave the vibrations, and relaxed with its cell in r²SCAN (our DFT code). The gap with vibrations is from one snapshot, so its difference from the gap at rest is noisy. A gap is at Γ. It passes over one filled level for every 20 anions, and up to as many empty ones that are spread over fewer than ten atoms. The optical permittivity is from r²SCAN in VASP.", "check_against_measurements": {"summary": "This method failed its check, against 20 barriers for holes by photoemission on MoS₂ and WS₂ of one or more layers. A change of insulator was 1.31 eV off (root mean square), where 0.5 was allowed and predicting no change gives 1.28. The values were 1.0 eV off, and the worst, one each of TiO₂ and ZnO, 2.5 eV. Three changes of channel on silica were 0.95 eV off, against 0.57. Six conduction edges by internal photoemission were from 0.4 eV too low to 1.4 eV too high. These figures are from before hydrogen was tethered to the anions in the melt. The channel's gap, which the barrier for electrons subtracts, is unchecked, as are the density, the permittivity and the bonds.", "properties": {}}, "caveats": ["By our own rule, a cell is partly crystallised if its cations' strongest Bragg peak is over half a perfect crystal's. Glassy ones have 0.15 to 0.4 of it, and some lie between.", "The hybrid's gaps of these glasses can miss those of real films by about 2 eV either way. Silica's is 9.9 eV against a measured 8.9 (Afanas'ev and Stesmans, 2000)."], "quench_ps": 13.8, "partly_crystallised": false, "density_g_cm3": 6.754, "optical_permittivity_zz": 3.32, "gap_ev": {"r2scan": 4.725, "hse06": 5.83, "dielectric_dependent_pbe0": 7.09, "dielectric_dependent_pbe0_with_vibrations": 6.596}, "cations": {"Hf": {"anions_around": 5.833, "median_bond_angstrom": 2.083}, "P": {"anions_around": 4.0, "median_bond_angstrom": 1.536}}, "largest_force_left_ev_angstrom": 0.048, "structure_from_learned_potential": {"lattice_angstrom": [[11.038, 0.0, 0.0], [0.0, 11.038, 0.0], [0.0, 0.0, 11.038]], "sites_fractional": [["P", 0.3129, 0.0621, 0.5241], ["Hf", 0.2633, 0.7917, 0.6612], ["O", 0.6606, 0.4083, 0.8987], ["Hf", 0.9965, 0.1548, 0.1549], ["O", 0.6398, 0.4702, 0.5313], ["O", 0.6227, 0.2251, 0.329], ["O", 0.3321, 0.9263, 0.5554], ["Hf", 0.1809, 0.5408, 0.843], ["O", 0.3888, 0.1202, 0.2259], ["O", 0.4586, 0.2131, 0.8736], ["O", 0.2639, 0.6643, 0.934], ["O", 0.2815, 0.1252, 0.6427], ["Hf", 0.3614, 0.066, 0.8061], ["O", 0.0228, 0.2521, 0.2983], ["O", 0.3796, 0.6954, 0.1526], ["O", 0.6436, 0.7346, 0.6291], ["O", 0.7585, 0.8457, 0.844], ["O", 0.2109, 0.8952, 0.0876], ["O", 0.4805, 0.4967, 0.7344], ["O", 0.4143, 0.4151, 0.2626], ["Hf", 0.2364, 0.5178, 0.5057], ["O", 0.2209, 0.0699, 0.421], ["Hf", 0.8359, 0.4217, 0.8444], ["O", 0.5373, 0.6932, 0.4214], ["Hf", 0.3378, 0.5128, 0.139], ["O", 0.5185, 0.7973, 0.9425], ["P", 0.9576, 0.8674, 0.6405], ["O", 0.8413, 0.4289, 0.0385], ["O", 0.1837, 0.1527, 0.1266], ["O", 0.4084, 0.9099, 0.2932], ["Hf", 0.4751, 0.3997, 0.8772], ["P", 0.6792, 0.1991, 0.1997], ["P", 0.808, 0.753, 0.2056], ["Hf", 0.9979, 0.1239, 0.8435], ["O", 0.0565, 0.6966, 0.1302], ["O", 0.8898, 0.2568, 0.7973], ["Hf", 0.235, 0.0037, 0.2436], ["O", 0.8423, 0.389, 0.4705], ["O", 0.9623, 0.9811, 0.7231], ["Hf", 0.0262, 0.8748, 0.0711], ["Hf", 0.5442, 0.3997, 0.3759], ["Hf", 0.196, 0.2805, 0.9913], ["O", 0.4308, 0.7367, 0.7163], ["O", 0.8165, 0.4817, 0.6727], ["O", 0.9165, 0.7484, 0.7152], ["Hf", 0.3489, 0.8141, 0.99], ["O", 0.2758, 0.3929, 0.8507], ["O", 0.4356, 0.115, 0.4792], ["O", 0.8128, 0.191, 0.1963], ["O", 0.2503, 0.5806, 0.3128], ["O", 0.5117, 0.9908, 0.7476], ["P", 0.8543, 0.7466, 0.8457], ["Hf", 0.4991, 0.6138, 0.5944], ["O", 0.8998, 0.7448, 0.3129], ["O", 0.9669, 0.0306, 0.9914], ["O", 0.1547, 0.3616, 0.4978], ["O", 0.8466, 0.8574, 0.1254], ["O", 0.9645, 0.7734, 0.9256], ["O", 0.0431, 0.9894, 0.2209], ["Hf", 0.7091, 0.7798, 0.4588], ["O", 0.0095, 0.5021, 0.8849], ["Hf", 0.5262, 0.0368, 0.3427], ["Hf", 0.3732, 0.7365, 0.3351], ["O", 0.6864, 0.7704, 0.2653], ["O", 0.2776, 0.8928, 0.818], ["O", 0.1981, 0.8182, 0.3281], ["O", 0.3947, 0.0158, 0.9877], ["O", 0.6214, 0.2864, 0.1065], ["O", 0.0157, 0.2605, 0.0029], ["O", 0.6151, 0.0768, 0.1672], ["O", 0.3658, 0.32, 0.0565], ["O", 0.0877, 0.8373, 0.6041], ["Hf", 0.0779, 0.6816, 0.3171], ["Hf", 0.9887, 0.5332, 0.0771], ["Hf", 0.0101, 0.3935, 0.3987], ["O", 0.807, 0.6334, 0.128], ["O", 0.065, 0.5779, 0.4631], ["O", 0.2009, 0.6019, 0.677], ["O", 0.8658, 0.8741, 0.5399], ["O", 0.6537, 0.4759, 0.2606], ["O", 0.005, 0.5023, 0.2518], ["O", 0.4157, 0.4692, 0.4947], ["Hf", 0.459, 0.1617, 0.0676], ["Hf", 0.6745, 0.4888, 0.0853], ["O", 0.7992, 0.6239, 0.8701], ["Hf", 0.58, 0.8333, 0.7809], ["O", 0.805, 0.6139, 0.4848], ["P", 0.7792, 0.4923, 0.5407], ["O", 0.4956, 0.513, 0.0296], ["O", 0.1784, 0.1521, 0.8579], ["O", 0.6413, 0.9445, 0.4352], ["O", 0.1691, 0.4637, 0.0622], ["O", 0.3286, 0.6897, 0.5146]]}, "structure_after_r2scan": {"lattice_angstrom": [[11.128, -0.052, -0.176], [-0.052, 10.794, 0.067], [-0.176, 0.067, 11.216]], "sites_fractional": [["P", 0.3153, 0.0684, 0.52], ["Hf", 0.2657, 0.7903, 0.6588], ["O", 0.6582, 0.4157, 0.9036], ["Hf", 0.9968, 0.1535, 0.1678], ["O", 0.6424, 0.4665, 0.5341], ["O", 0.6316, 0.2175, 0.3299], ["O", 0.3324, 0.9308, 0.5565], ["Hf", 0.1801, 0.5388, 0.8374], ["O", 0.3916, 0.1097, 0.22], ["O", 0.4635, 0.2134, 0.8764], ["O", 0.258, 0.6776, 0.9122], ["O", 0.2886, 0.1359, 0.6355], ["Hf", 0.3629, 0.0703, 0.7994], ["O", 0.015, 0.2299, 0.3214], ["O", 0.3794, 0.6936, 0.1505], ["O", 0.642, 0.7339, 0.6329], ["O", 0.759, 0.8594, 0.8324], ["O", 0.2113, 0.8912, 0.0858], ["O", 0.4822, 0.4913, 0.7299], ["O", 0.4185, 0.3983, 0.2665], ["Hf", 0.2391, 0.512, 0.5041], ["O", 0.2225, 0.0721, 0.4167], ["Hf", 0.8302, 0.4327, 0.852], ["O", 0.5412, 0.6873, 0.4168], ["Hf", 0.3473, 0.5046, 0.1444], ["O", 0.5153, 0.7983, 0.9371], ["P", 0.9592, 0.8693, 0.6266], ["O", 0.8367, 0.4522, 0.0421], ["O", 0.1804, 0.1479, 0.1322], ["O", 0.4071, 0.9047, 0.3046], ["Hf", 0.4743, 0.401, 0.8769], ["P", 0.6805, 0.1925, 0.2015], ["P", 0.7954, 0.7671, 0.2042], ["Hf", 0.9909, 0.1137, 0.8346], ["O", 0.0497, 0.6826, 0.1177], ["O", 0.8935, 0.2606, 0.8246], ["Hf", 0.2353, 0.9958, 0.2454], ["O", 0.8444, 0.39, 0.4783], ["O", 0.9596, 0.9882, 0.7027], ["Hf", 0.027, 0.8706, 0.0684], ["Hf", 0.5483, 0.3916, 0.3809], ["Hf", 0.1952, 0.2768, 0.9998], ["O", 0.4321, 0.7357, 0.7123], ["O", 0.8165, 0.4781, 0.6774], ["O", 0.9096, 0.7554, 0.7044], ["Hf", 0.3486, 0.8154, 0.9881], ["O", 0.2795, 0.393, 0.854], ["O", 0.4352, 0.1232, 0.4718], ["O", 0.8127, 0.1869, 0.1929], ["O", 0.2537, 0.5696, 0.3103], ["O", 0.5109, 0.9971, 0.7479], ["P", 0.8564, 0.761, 0.8347], ["Hf", 0.5, 0.6111, 0.5935], ["O", 0.8967, 0.7213, 0.2919], ["O", 0.9741, 0.0441, 0.994], ["O", 0.1537, 0.354, 0.5046], ["O", 0.8493, 0.8598, 0.1174], ["O", 0.9685, 0.7994, 0.9077], ["O", 0.045, 0.9789, 0.2201], ["Hf", 0.7038, 0.7855, 0.4669], ["O", 0.0119, 0.4993, 0.8843], ["Hf", 0.5285, 0.0329, 0.3483], ["Hf", 0.3727, 0.7272, 0.3345], ["O", 0.7021, 0.8253, 0.2824], ["O", 0.2777, 0.8999, 0.8075], ["O", 0.1979, 0.8082, 0.3209], ["O", 0.389, 0.0142, 0.9815], ["O", 0.6211, 0.2815, 0.109], ["O", 0.026, 0.3035, 0.0561], ["O", 0.6163, 0.0667, 0.1734], ["O", 0.3656, 0.3094, 0.0592], ["O", 0.0883, 0.8364, 0.6017], ["Hf", 0.0748, 0.6698, 0.3048], ["Hf", 0.0082, 0.4994, 0.0765], ["Hf", 0.0083, 0.3833, 0.4063], ["O", 0.7361, 0.6623, 0.1307], ["O", 0.0694, 0.5741, 0.4563], ["O", 0.2041, 0.5954, 0.6715], ["O", 0.8721, 0.8759, 0.5212], ["O", 0.6535, 0.468, 0.2663], ["O", 0.0162, 0.483, 0.253], ["O", 0.4174, 0.4654, 0.4913], ["Hf", 0.4628, 0.1541, 0.0683], ["Hf", 0.6682, 0.4934, 0.0922], ["O", 0.8063, 0.6352, 0.8648], ["Hf", 0.5771, 0.8352, 0.7803], ["O", 0.8044, 0.6188, 0.4933], ["P", 0.7804, 0.4925, 0.5461], ["O", 0.4916, 0.5109, 0.0312], ["O", 0.1628, 0.1605, 0.8602], ["O", 0.6244, 0.9479, 0.4681], ["O", 0.191, 0.4698, 0.053], ["O", 0.3317, 0.6887, 0.5123]]}, "run_times": ["r²SCAN and HSE06 on the channel in our DFT code, 2 runs (3 to 12 atoms): 24 to 45 s each on 16 vCPUs (AMD EPYC, Intel Xeon).", "melt, quench and vibrations of the glass with PET-MAD, 6 runs (93 atoms): 1,009 to 1,897 s each on 4 vCPUs (AMD EPYC, Intel Xeon).", "r²SCAN relaxation of the glass in our DFT code, 6 runs (93 atoms): 113 to 845 s each on 16 vCPUs (AMD EPYC).", "levels of the glass in our DFT code, once with HSE06 and twice with dielectric-dependent PBE0, 6 runs (93 atoms): 370 to 1,429 s each on 16 vCPUs (AMD EPYC, Intel Xeon).", "melt and quench of the film with PET-MAD, 16 runs (136 atoms): 2,160 to 2,617 s each on 4 vCPUs (AMD EPYC).", "relaxation of the sheet on the film with PET-MAD and D3, 16 runs (172 atoms): 290 to 881 s each on 4 vCPUs (AMD EPYC, Intel Xeon).", "r²SCAN+rVV10 relaxation of the stack in our DFT code, 16 runs (172 atoms): 101 to 336 s each on 16 vCPUs (AMD EPYC, Intel Xeon)."]}